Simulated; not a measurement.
{"formula": "Sc5Sn3", "space_group": "P6_3/mcm", "property": "plasma frequency and Fermi velocity", "method": {"name": "r²SCAN", "program": "The DFT code and BoltzTraP2 26.3.1", "known_error": "In our tests on 28 metals, its plasma frequencies missed the measured ones by 13% in the median and were mostly too high, most of all in the magnets Fe and FeSn, at 1.7 and 2.6 times the measured."}, "notes": ["BoltzTraP2 interpolated the bands from 832 irreducible k-points. The sums over the Fermi surface are at 300 K, without spin–orbit coupling. The plasma frequency is Drude's, unscreened. All electrons are taken to have one mean free path λ, which isn't calculated. Correlations that make electrons heavier are left out."], "structure": {"cell": {"a": 8.424, "c": 6.094}, "sites": [["Sc", "4d", "1/3", "2/3", 0], ["Sc", "6g", 0.2372, 0, 0.25], ["Sn", "6g", 0.606, 0, 0.25]], "relaxed_in": "r²SCAN", "starting_structure": "a measured one from the Crystallography Open Database"}, "values": {"plasma_frequency_eV": 1.65, "rms_fermi_velocity_1e5_m_per_s": 1.94, "resistivity_times_mean_free_path_1e-16_ohm_m2": 37.0, "lowest_plasma_frequency_eV": 1.64, "highest_plasma_frequency_eV": 1.66, "resistivity_times_mean_free_path_along_best_axis_1e-16_ohm_m2": 32.6, "resistivity_times_mean_free_path_along_worst_axis_1e-16_ohm_m2": 39.7}, "ground_state": {"method": "r²SCAN", "program": "dft", "energy_above_hull_meV_per_atom": 0, "magnetic_order": "none"}, "notes_on_the_results": {"notes": ["The plasma frequency is 1.66 eV in the ab plane and 1.64 along c, with a root mean square of 1.65. On their own k-mesh, these sums have 0.65 states per eV and atom at the Fermi level.", "The resistivity times λ is 39.7 × 10⁻¹⁶ Ω m² in the ab plane and 32.6 along c, with a harmonic mean of 37.0."]}, "run_times": {"this_property": ["r²SCAN single point with band energies, 9 runs (16 atoms, 175 k-points): from 11 s (bands at 60 k-points) to 54 s (bands at 832 k-points) on 16 vCPUs (AMD EPYC), summing to 4.2 min.", "BoltzTraP2, band interpolation and Boltzmann transport, 5 runs (16 atoms, 8 bands): from 3 s (35 irreducible k-points) to 9 s (832 irreducible k-points) on 4 vCPUs (AMD EPYC), summing to 22 s.", "Together these used 69 vCPU-minutes."]}}